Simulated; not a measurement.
{"formula": "InAl3N4", "space_group": "Cm", "property": "lattice thermal conductivity", "of": {"temperature_K": 300}, "method": {"name": "the phonons' Boltzmann equation with three-phonon, four-phonon and isotope scattering, and wave-like tunnelling between branches, on forces from r²SCAN", "program": "The DFT code, phono3py 4.13 and FourPhonon 1.3, with our own scripts for the force constants", "known_error": "In our test of r²SCAN near 300 K on 44 crystals that are bonded in three dimensions, it lay typically 13% above single crystals' measured values and 50% above polycrystals', and one in ten was off by a factor of 2."}, "notes": ["The conductivity is the ordered model's. Scattering by disorder is left out, so the disordered alloy's may be several times lower, above all where it mixes unlike masses.", "The conductivity is a mean over directions, for the perfect lattice as it is at 0 K, whether or not that survives to this temperature.", "The force constants were fitted to the forces in 178 randomly displaced supercells, with Born charges found by perturbation theory with r²SCAN.", "The strongest bonds set the cubic forces' share, which says little of a loosely held atom.", "The carriers' medians are weighted by the heat that each mode carries, and that of the free path needn't be the product of the other two. These medians follow whichever modes still carry the heat, so more scattering can raise them.", "Branches are counted from the lowest at each wavevector.", "The phonons' mesh has 1,350 wavevectors, and a listed mode's share of the heat is that of all its equivalent wavevectors together. The modes nearest Γ also stand for the longer waves that the mesh misses, so their shares, and those of the lowest frequencies, depend on the mesh.", "The grains' walls are taken to scatter every phonon.", "Wavevectors q are in the reciprocal axes of the conventional cell.", "The remaining notes are on the crystal's structure and ground state.", "The gap in r²SCAN is typically 20 to 30% too narrow, by our tests."], "structure": {"cell": {"a": 11.774, "b": 3.202, "c": 5.575, "beta": 117.84}, "sites": [["In", "2a", 0, 0, 0], ["Al", "2a", 0.2443, 0, 0.5813], ["Al", "2a", 0.4968, 0, 0.5036], ["Al", "2a", 0.7546, 0, 0.0932], ["N", "2a", 0.2037, 0, 0.2049], ["N", "2a", 0.4232, 0, 0.734], ["N", "2a", 0.6861, 0, 0.6944], ["N", "2a", 0.9375, 0, 0.2983]], "relaxed_in": "r²SCAN", "starting_structure": "an ordered model of a disordered alloy, made by putting other elements into a structure from the Materials Project or the Crystallography Open Database and relaxing it with the learned potential PET-OMat"}, "values": {"conductivity_W_per_m_K": 85, "conductivity_by_axis_W_per_m_K": {"a": 70, "b": 110, "c": 77}, "isotopically_pure_conductivity_W_per_m_K": 86, "conductivity_in_100_nm_grains_W_per_m_K": 30, "lattice_thermal_diffusivity_mm2_per_s": 37, "isochoric_heat_capacity_MJ_per_m3_K": 2.33, "heat_carriers": {"median_free_path_nm": 330, "median_speed_km_per_s": 4.1, "median_lifetime_ps": 79, "percent_of_heat_capacity_that_carries_half_the_heat": 1.2}, "frequency_below_which_heat_is_carried_cm-1": {"50%": 91, "90%": 304}, "percent_of_heat_by_frequency_cm-1": {"0 to 50": 17, "50 to 100": 37, "100 to 150": 18, "150 to 200": 5, "200 to 250": 7, "250 to 300": 5, "300 to 350": 4, "350 to 400": 3, "over 400": 4}, "percent_of_heat_by_branch": {"1": 25, "2": 26, "3": 22, "4": 5, "5": 5, "6": 5, "7 to 24": 12}, "modes_that_carry_the_most_heat": [{"branch": 1, "at": "q = (1/5, 0, 0)", "equivalent_wavevectors": 2, "frequency_cm-1": 27, "speed_km_per_s": 4.1, "lifetime_ps": 1000, "percent_of_heat": 2.3}, {"branch": 3, "at": "q = (1/5, 0, −1/9)", "equivalent_wavevectors": 2, "frequency_cm-1": 61, "speed_km_per_s": 8.1, "lifetime_ps": 240, "percent_of_heat": 2.3}, {"branch": 3, "at": "q = (0, 1/15, 0)", "equivalent_wavevectors": 2, "frequency_cm-1": 59, "speed_km_per_s": 7.8, "lifetime_ps": 240, "percent_of_heat": 2.2}, {"branch": 3, "at": "q = (0, 0, 1/9)", "equivalent_wavevectors": 2, "frequency_cm-1": 64, "speed_km_per_s": 8.2, "lifetime_ps": 200, "percent_of_heat": 1.9}, {"branch": 3, "at": "q = (1/5, 1/15, 0)", "equivalent_wavevectors": 4, "frequency_cm-1": 77, "speed_km_per_s": 7.2, "lifetime_ps": 140, "percent_of_heat": 1.9}, {"branch": 2, "at": "q = (1/5, 0, −1/9)", "equivalent_wavevectors": 2, "frequency_cm-1": 34, "speed_km_per_s": 4.7, "lifetime_ps": 480, "percent_of_heat": 1.6}, {"branch": 3, "at": "q = (0, 1/15, 1/9)", "equivalent_wavevectors": 4, "frequency_cm-1": 84, "speed_km_per_s": 7.2, "lifetime_ps": 120, "percent_of_heat": 1.5}, {"branch": 2, "at": "q = (0, 0, 1/9)", "equivalent_wavevectors": 2, "frequency_cm-1": 36, "speed_km_per_s": 4.8, "lifetime_ps": 440, "percent_of_heat": 1.5}], "heat_capacity_weighted_anharmonic_linewidth_percent_of_frequency": 0.3, "cubic_forces_at_classical_thermal_displacements_percent_of_harmonic": 13, "four_phonon_percent_of_heat_carrying_phonons_scattering": 3, "tunnelling_percent_of_conductivity": 0}, "ground_state": {"method": "r²SCAN", "program": "dft", "energy_above_hull_meV_per_atom": 85, "magnetic_order": "none"}, "notes_on_the_results": {"notes": ["The conductivity would be 3% higher without four-phonon scattering, and 4% lower in the relaxation-time approximation.", "Our own correction for the longest sound waves, which phono3py's mesh samples poorly, gives 13% of the conductivity.", "A separate calculation of its harmonic spectrum, by frozen waves, found no imaginary mode at its own wavevectors."]}, "run_times": {"this_property": ["Drawing of randomly displaced supercells: 2 s on 4 vCPUs (AMD EPYC).", "r²SCAN single point, 182 runs: from 5 s (24 atoms, 2×2×2 k-mesh) to 15 s (40 atoms, 12 k-points) on 4 vCPUs, summing to 25 min.", "r²SCAN DFPT permittivity and Born charges with their ground state (8 atoms, 160 k-points, further k-points of its own for the field's response): 10 s on 16 vCPUs (AMD EPYC).", "phono3py and FourPhonon, phonon Boltzmann transport with three-phonon scattering and randomly sampled four-phonon processes, after a fit of force constants to given forces (8 atoms, 1,350 three-phonon q-points): 5.5 min on 16 vCPUs (Intel Xeon).", "Together these used 3.1 vCPU-hours."]}}